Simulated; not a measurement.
{"formula": "CeO2", "space_group": "Fm-3m", "property": "the elastic constants, and the bulk, shear and Young's moduli", "method": {"name": "small strains, starting from the crystal as relaxed in r²SCAN+rVV10", "program": "our DFT code", "run_in": "r²SCAN+rVV10", "as_run": ["Our DFT code strained the relaxed crystal, in r²SCAN+rVV10."], "in_general": "The cell is strained slightly along each independent direction, its atoms are relaxed, and the elastic constants are read from the stresses, in the ground state's own method and magnetic order. The moduli are Hill's means for a dense polycrystal at 0 K. They say how a perfect crystal gives at first, and nothing of when it yields or breaks. Our DFT code, VASP or ABINIT gives the forces and stresses, and our own scripts fit the constants to them. Outside our DFT code they also relax the atoms, and they correct VASP's stress for its cutoff."}, "notes": ["Our DFT code strained the relaxed crystal, in r²SCAN+rVV10."], "values": {"bulk_modulus_in_GPa": 197, "shear_modulus_in_GPa": 81, "Young's_modulus_in_GPa": 214}, "structure": {"cell": {"a": 5.422}, "sites": [["Ce", "4a", 0, 0, 0], ["O", "8c", 0.25, 0.25, 0.25]], "relaxed_in": "r²SCAN+rVV10", "starting_structure": "a measured one from the Crystallography Open Database"}, "notes_on_the_results": {"notes": ["Elastic constants in GPa (atoms relaxed under strains of about 1%): C₁₁ = 370, C₁₂ = 110, C₄₄ = 58.5.", "A polycrystal, by Hill's mean: bulk modulus 197 GPa, shear modulus 81.1 GPa, Young's modulus 214 GPa, Poisson's ratio 0.32."]}, "run_times": {"this_calculation": ["Our DFT code, r²SCAN+rVV10 relaxation in a fixed cell for the elastic constants, 2 runs (3 atoms, 432 k-points, 3 steps): 20 to 26 s each on 4 vCPUs (Intel Xeon)."]}}